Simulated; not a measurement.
{"formula": "Ru2Ir", "space_group": "Cm", "property": "Bader charges", "method": {"name": "r²SCAN, with Bader's analysis of the density", "program": "our DFT code", "known_error": "In our tests on over 100 crystals, our DFT code's and VASP's mean charges of an element differed by 0.01 e in the median, and by about 0.3 e at most, in perchlorates, where our DFT code's match a calculation with all the electrons."}, "notes": ["A Bader charge is not an oxidation state: in a salt it's usually smaller, and in an alloy it also counts how the atoms share the space.", "Our own script averages the atoms' charges, and gives any maximum of the density on a bond between two like atoms of a non-metal or metalloid to those atoms.", "Electrons between the atoms, as in an electride, count as an atom's unless the density has a maximum there.", "The values leave out spin–orbit coupling."], "caution": "The crystal's structure or ground state is in some doubt; see the notes after the results.", "values": {"mean_charges_e": {"Ru": 0.14, "Ir": -0.28}, "mean_basin_volumes_Å3": {"Ru": 13.1, "Ir": 14.9}}, "structure": {"cell": {"a": 9.801, "b": 2.713, "c": 6.374, "beta": 103.72}, "sites": [["Ru", "2a", 0, 0, 0], ["Ru", "2a", 0.0556, 0, 0.6124], ["Ru", "2a", 0.3338, 0, 0.6671], ["Ru", "2a", 0.6666, 0, 0.336], ["Ir", "2a", 0.3903, 0, 0.2814], ["Ir", "2a", 0.7211, 0, 0.9427]], "relaxed_in": "r²SCAN", "starting_structure": "a calculated one from the Alexandria database"}, "ground_state": {"method": "r²SCAN", "program": "our DFT code", "energy_above_hull_meV_per_atom": 12, "magnetic_order": "none"}, "notes_on_the_results": {"notes": ["The remaining notes are on the crystal's structure and ground state.", "The crystal lies 12 meV per atom above another structure of this formula, one from Alexandria in space group Cmcm."]}, "run_times": {"this_property": ["Our DFT code, r²SCAN single point with Bader charges (6 atoms, 1,152 k-points): 95 s on 4 vCPUs (Intel Xeon)."]}}